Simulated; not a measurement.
{"reaction": "SiH3(NHEt) → SiH3 + NHEt", "what": "Loss of NHEt from (ethylamino)silane as a radical, in the gas", "ligands": {"NHEt": "ethylamido"}, "about": "Each species is calculated as one uncharged molecule in vacuum, in its lowest form found, whatever its form in a real solid, liquid or vapour. Molecules are chosen to fill series, and some have never been made.", "series": ["Loss of X from SiH3X as a radical, in the gas", "Loss of NHEt from Si(NHEt)Z3 as a radical, in the gas"], "method": {"program": "The DFT code, in Gaussian basis sets, with all electrons and scalar relativity (X2C).", "structures": "Shapes, conformers and spins were searched with the learned potential OrbMol-v2. The lowest few of each spin were then relaxed in PBE0-D3(BJ), which also gave the harmonic vibrations. That used x2c-TZVPPall on C and H, and the energies' basis on other atoms.", "energies": "Single points on those structures, each with a search for lower electronic states, in x2c-TZVPPall (quadruple zeta from K on) with added diffuse functions, and with no counterpoise correction. Open shells are unrestricted, and so is a singlet where that lowers it. Each species has the spin that is lowest in ωB97M-V, which is the main method. ωB97M(2) is a double hybrid.", "CCSD(T)": "On restricted Hartree–Fock orbitals, in x2c-TZVPPall, plus MP2's change on going to x2c-QZVPPall with added diffuse functions. Hf to Hg instead have cc-pwCVTZ-PP and cc-pwCVQZ-PP, with core potentials. The valence is correlated, with any shells just under it, and the rest is frozen. It isn't extrapolated to a complete basis.", "thermal_terms": "An ideal gas at 1 bar, of rigid rotors with PBE0-D3(BJ)'s unscaled harmonic vibrations. The entropy of modes under about 100 cm⁻¹ is damped by Grimme's formula. Only one conformer counts, so entropies and free energies of floppy molecules are rough. All the methods share these terms, and the spin–orbit shift.", "charges_and_bond_orders": "Intrinsic charges and spin populations come from the DFT code's own form of intrinsic atomic orbitals, and bond orders are Wiberg–Mayer indices in similar orbitals.", "spin_orbit_coupling": "Only degenerate radicals' first-order lowering is counted, from their PBE0 orbitals, or for a free atom from the DFT code's built-in PBE atom."}, "check_against_measurements": "This reaction counts as unchecked, as the check had too few cases like it. On 36 measured main-group bond enthalpies (nearly all to H, halogens or alkyls, and none of them to Ga or In), ωB97M-V is off by a mean of 10 kJ/mol (3.1%), and passes the marks that were set beforehand.", "check_of_the_search": "Of 139 random reactions that were searched again, with 2.5 times the effort and other random starts, 0 of 263 species and 2 of 32 saddles came out over 4 kJ/mol lower. The largest fall in a barrier was 41 kJ/mol (13%). The reaction enthalpies moved by a mean of 0.1 kJ/mol (0.04%). That leaves out 1 whose repeat hadn't ended.", "products_less_reactants": {"enthalpy_at_298_K_kJ_per_mol": {"ωB97M-V": 403.0, "PBE0-D3(BJ)": 380.4, "r²SCAN-D4": 366.5, "ωB97M(2)": 405.5, "CCSD(T)": 399.3}, "agreement": "The 5 values agree on its sign. They span 39 kJ/mol, or 10% of ωB97M-V's.", "its_parts_kJ_per_mol": {"ωB97M-V electronic energy": 421.3, "spin–orbit shift": 0.0, "PBE0-D3(BJ) zero-point energy": -22.7, "heating to 298 K": 4.3}, "PBE0-D3(BJ)_entropy_at_298_K_J_per_mol_K": 160, "ωB97M-V_Gibbs_energy_at_1_bar_kJ_per_mol": {"298 K": 355, "500 K": 322, "700 K": 288}, "D3(BJ)_dispersion's_part_of_PBE0's_value_kJ_per_mol": 7.3}, "the_broken_bond_in_PBE0-D3(BJ)": {"ligand": "NHEt", "distances_Å": {"Si–N": 1.715}, "bond_order": 0.91, "relaxed_force_constant_N_per_m": 406, "ligand's_intrinsic_charge_e": -0.35, "ligand's_Bader_charge_e": -0.77, "electronic_energy_to_part_the_unrelaxed_fragments_kJ_per_mol": 408, "their_relaxation_afterwards_kJ_per_mol": {"the rest": -2, "the ligand": -9}}, "ceilings_on_the_rate": {"method": "A rough ceiling, as no path was searched: the equilibrium constant, times the rate at which the two products would rejoin if every collision of hard spheres 5 Å across did so, and at most kT/h. A barrier to rejoining, a change of spin or the need to line up makes the real rate lower, perhaps by powers of ten. It's the forward rate alone, in the high-pressure limit, so a small molecule at a reactor's pressure can be far slower, and a surface far faster. The rates aren't checked against measurements, and an error of 10 kJ/mol changes one 8-fold at 300 °C. The methods share their entropies, whose error can be tenfold too, and isn't in the spread.", "200 °C": {"log10_of_the_rate_per_s": {"ωB97M-V": -26.1, "PBE0-D3(BJ)": -23.6, "r²SCAN-D4": -22.0, "ωB97M(2)": -26.4, "CCSD(T)": -25.7}, "spread_across_methods_in_powers_of_ten": 4.3, "in_ωB97M-V": {"set_by": "the products' parting", "ΔH_kJ_per_mol": 403, "log10_of_the_prefactor_of_exp(−ΔH/RT)_per_s": 18.4}}, "300 °C": {"log10_of_the_rate_per_s": {"ωB97M-V": -18.3, "PBE0-D3(BJ)": -16.2, "r²SCAN-D4": -15.0, "ωB97M(2)": -18.5, "CCSD(T)": -18.0}, "spread_across_methods_in_powers_of_ten": 3.6, "in_ωB97M-V": {"set_by": "the products' parting", "ΔH_kJ_per_mol": 403, "log10_of_the_prefactor_of_exp(−ΔH/RT)_per_s": 18.4}}, "400 °C": {"log10_of_the_rate_per_s": {"ωB97M-V": -12.9, "PBE0-D3(BJ)": -11.1, "r²SCAN-D4": -10.0, "ωB97M(2)": -13.0, "CCSD(T)": -12.6}, "spread_across_methods_in_powers_of_ten": 3.0, "in_ωB97M-V": {"set_by": "the products' parting", "ΔH_kJ_per_mol": 402, "log10_of_the_prefactor_of_exp(−ΔH/RT)_per_s": 18.3}}}, "species": [{"species": "SiH3(NHEt)", "name": "(ethylamino)silane", "formula": "C2H9NSi", "spin": "singlet", "starts_relaxed": {"by the learned potential": 24, "by DFT, until clearly higher": 3}, "in_PBE0-D3(BJ)": {"bonds_to_the_centre": [{"ligand": "H", "count": 3, "distances_Å": {"Si–H": 1.487}, "bond_order": 0.93, "relaxed_force_constant_N_per_m": 278, "ligand's_intrinsic_charge_e": -0.14}, {"ligand": "NHEt", "count": 1, "distances_Å": {"Si–N": 1.715}, "bond_order": 0.91, "relaxed_force_constant_N_per_m": 406, "ligand's_intrinsic_charge_e": -0.35}], "angles_degrees": {"H–Si–H": [107, 108, 111], "H–Si–N": [107, 109, 115]}, "centre's_charge_e": {"intrinsic": 0.79, "Bader": 2.83}, "dipole_moment_D": 1.26, "highest_filled_level_eV": -6.79, "orbital_gap_eV": 6.56, "zero_point_energy_kJ_per_mol": 282.2, "entropy_at_298_K_J_per_mol_K": 333, "strongest_harmonic_infrared_bands_[cm⁻¹,km/mol]": [[966, 137], [984, 124], [1171, 98], [2161, 178], [2226, 122]], "atoms_Å": "Si 0.000 0.000 0.000; H 0.085 -1.297 -0.721; H -1.171 0.023 0.912; H -0.201 1.056 -1.039; C 3.747 -0.377 1.472; C 2.753 0.095 0.429; N 1.408 0.181 0.963; H 3.781 0.318 2.315; H 4.753 -0.438 1.052; H 3.466 -1.358 1.855; H 3.090 1.053 0.009; H 2.737 -0.614 -0.405; H 1.343 0.750 1.792"}}, {"species": "SiH3", "name": "silyl radical", "formula": "H3Si", "spin": "doublet", "⟨S²⟩_in_ωB97M-V": 0.751, "starts_relaxed": {"by the learned potential": 16, "by DFT, until clearly higher": 3}, "in_PBE0-D3(BJ)": {"bonds_to_the_centre": [{"ligand": "H", "count": 3, "distances_Å": {"Si–H": 1.485}, "bond_order": 0.98, "relaxed_force_constant_N_per_m": 282, "ligand's_intrinsic_charge_e": -0.1}], "angles_degrees": {"H–Si–H": [111]}, "centre's_charge_e": {"intrinsic": 0.3, "Bader": 2.0}, "centre's_intrinsic_spin_population": 1.01, "dipole_moment_D": 0.01, "highest_filled_level_eV": -6.4, "orbital_gap_eV": 3.84, "zero_point_energy_kJ_per_mol": 55.4, "entropy_at_298_K_J_per_mol_K": 217, "strongest_harmonic_infrared_bands_[cm⁻¹,km/mol]": [[746, 54], [925, 114], [2195, 7], [2235, 209]], "atoms_Å": "Si 0.000 0.000 0.000; H 1.078 -0.775 -0.666; H 0.330 1.447 0.047; H -0.283 -0.531 1.358"}}, {"species": "NHEt", "name": "ethylaminyl radical", "formula": "C2H6N", "smiles": "CC[NH]", "spin": "doublet", "⟨S²⟩_in_ωB97M-V": 0.754}], "run_times": ["search over shapes, conformers and spins, with the learned potential OrbMol-v2, 3 runs (4 to 13 atoms): 11 to 27 s each on 4 vCPUs (AMD EPYC, Intel Xeon).", "PBE0-D3(BJ) relaxations and vibrations, in the DFT code, 3 runs (4 to 13 atoms): 10 to 34 s each on 4 vCPUs (AMD EPYC).", "single points in four functionals, with PBE0's charges and bond orders, in the DFT code, 3 runs (4 to 13 atoms): 11 to 45 s each on 4 vCPUs (AMD EPYC).", "CCSD(T) in a triple-zeta basis, and MP2 in a quadruple-zeta one, in the DFT code (13 atoms): 23 s on 16 vCPUs (AMD EPYC).", "CCSD(T) in a triple-zeta basis, and MP2 in a quadruple-zeta one, in the DFT code (4 atoms): 4 s on 4 vCPUs (AMD EPYC).", "CCSD(T) in a triple-zeta basis, and MP2 in a quadruple-zeta one, in the DFT code (9 atoms): 43 s on 8 vCPUs (AMD EPYC).", "PBE0-D3(BJ) single points of the two unrelaxed fragments, in the DFT code (4 atoms): 5 s on 4 vCPUs (AMD EPYC)."]}